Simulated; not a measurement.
{"formula": "SrRh12B6", "space_group": "R-3m", "property": "plasma frequency and Fermi velocity", "method": {"name": "r²SCAN", "program": "The DFT code and BoltzTraP2 26.3.1", "known_error": "In our tests on 28 metals, its plasma frequencies missed the measured ones by 13% in the median and were mostly too high, most of all in the magnets Fe and FeSn, at 1.7 and 2.6 times the measured."}, "notes": ["BoltzTraP2 interpolated the bands from 5761 irreducible k-points. The sums over the Fermi surface are at 300 K, without spin–orbit coupling. The plasma frequency is Drude's, unscreened. All electrons are taken to have one mean free path λ, which isn't calculated. Correlations that make electrons heavier are left out."], "structure": {"cell": {"a": 10.17, "c": 8.052}, "sites": [["Sr", "3a", 0, 0, 0], ["Rh", "18g", 0.3661, 0, 0.5], ["Rh", "18h", 0.0891, 0.9109, 0.3651], ["B", "18h", 0.1451, 0.8549, 0.6225]], "relaxed_in": "r²SCAN", "starting_structure": "a calculated one from the Open Quantum Materials Database"}, "values": {"plasma_frequency_eV": 3.17, "rms_fermi_velocity_1e5_m_per_s": 2.49, "resistivity_times_mean_free_path_1e-16_ohm_m2": 13.9, "lowest_plasma_frequency_eV": 2.99, "highest_plasma_frequency_eV": 3.51, "resistivity_times_mean_free_path_along_best_axis_1e-16_ohm_m2": 12.5, "resistivity_times_mean_free_path_along_worst_axis_1e-16_ohm_m2": 14.7}, "ground_state": {"method": "r²SCAN", "program": "dft", "energy_above_hull_meV_per_atom": 15, "magnetic_order": "none"}, "notes_on_the_results": {"notes": ["The plasma frequency is 2.99 eV in the ab plane and 3.51 along c, with a root mean square of 3.17. On their own k-mesh, these sums have 0.78 states per eV and atom at the Fermi level.", "The resistivity times λ is 14.7 × 10⁻¹⁶ Ω m² in the ab plane and 12.5 along c, with a harmonic mean of 13.9."]}, "run_times": {"this_property": ["r²SCAN single point with band energies, 20 runs (19 atoms, 6×6×6 k-mesh): from 10 s (bands at 44 k-points) to 64 s (bands at 320 k-points) on 16 vCPUs, summing to 13 min.", "BoltzTraP2, band interpolation and Boltzmann transport, 5 runs (19 atoms, 12 bands): from 4 s (116 irreducible k-points) to 31 s (2,045 irreducible k-points) on 4 vCPUs (AMD EPYC), summing to 54 s.", "BoltzTraP2, band interpolation and Boltzmann transport (19 atoms, 12 bands, 5,761 irreducible k-points): 2.3 min on 32 vCPUs (AMD EPYC).", "Together these used 4.6 vCPU-hours."]}}